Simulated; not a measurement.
{"formula": "Sn2GeAsP2", "space_group": "Fmm2", "property": "relaxed structure and formation energy", "method": {"name": "r²SCAN", "program": "dft", "known_error": "On compounds other than oxides and halides in our tests, it missed measured formation enthalpies by 0.06 eV per atom and volumes by 1.6% on average. Its competing phases and elements may have used any of our builds. Put on one zero, their energies agreed within 0.13 meV per atom in nine of ten, but about one magnetic run in fifty ended in another state."}, "notes": ["A learned potential took the relaxation's first steps, and DFT finished it. No distortion of lower symmetry was looked for, except any that an order of spins or orbitals brings, so the crystal may be unstable against one.", "The values with spin–orbit coupling rest on a further run, with no atom moved. All the others leave it out.", "The hull is built from a list of measured and predicted phases of these elements, in the same method. Most of those were relaxed by a learned potential and then loosely by DFT, which in a few left the potential's cell as it was.", "The states at the Fermi level are averaged over about 0.1 eV.", "Our list of phases has no other structure of this formula, so none was compared.", "r²SCAN puts grey tin, the reference for Sn, about 0.1 eV per atom too far below white tin, the metal (against the real difference in Mehl et al., arXiv:2010.07168). So a metal's formation energy can be about 0.1 eV too high for each Sn atom, as our fit to measured intermetallics also finds, with a wide scatter. That changes its energy above the hull only where elemental Sn is a competing phase."], "structure": {"cell": {"a": 5.37, "b": 16.006, "c": 6.082}, "sites": [["Sn", "8c", 0, 0.1686, 0], ["Ge", "4a", 0, 0, 0.4856], ["As", "4a", 0, 0, 0.8987], ["P", "8c", 0, 0.1633, 0.4259]], "relaxed_in": "r²SCAN", "before_relaxation": {"source": "a calculated one from the Alexandria database", "space_group": "Fmm2", "cell": {"a": 5.434, "b": 16.078, "c": 6.088}, "sites": [["Sn", "8c", 0, 0.1693, 0], ["Ge", "4a", 0, 0, 0.4839], ["As", "4a", 0, 0, 0.9024], ["P", "8c", 0, 0.1627, 0.4294]]}}, "values": {"formation_energy_eV_per_atom": 0.031, "energy_above_hull_meV_per_atom": 87, "cohesive_energy_eV_per_atom": 3.31, "band_gap_eV": 0.0, "states_at_fermi_level_per_eV_per_atom": 0.25, "unenhanced_sommerfeld_coefficient_mJ_per_K2_per_mol_of_atoms": 0.58, "density_g_per_cm3": 5.68, "volume_Å3_per_atom": 21.78, "magnetic_order": "none", "formation_energy_with_spin_orbit_eV_per_atom": 0.034, "band_gap_with_spin_orbit_eV": 0.0, "states_at_fermi_level_with_spin_orbit_per_eV_per_atom": 0.25, "dimensions_of_bonding": 3, "is_polar": true, "nearest_neighbours_Å": {"Ge–As": 2.51, "Sn–P": 2.59}, "neighbours": {"Sn": "4 P (1 at 2.59, 2 at 2.72 and 1 at 2.73 Å) and 1 As at 2.77 Å [SnP₄As square pyramid]", "Ge": "3 As (1 at 2.51 and 2 at 2.74 Å) and 2 P at 2.64 Å [GeAs₃P₂ square pyramid]", "As": "3 Ge (1 at 2.51 and 2 at 2.74 Å) and 2 Sn at 2.77 Å", "P": "4 Sn (1 at 2.59, 2 at 2.72 and 1 at 2.73 Å) and 1 Ge at 2.64 Å"}, "shortest_distances_of_other_pairs_Å": {"Sn–Sn": 3.74, "Sn–Ge": 3.81}, "lowest_mixture_of_other_formulas": [{"formula": "SnP", "space_group": "P-3", "share_of_atoms": 0.667, "formation_energy_eV_per_atom": -0.053, "structure_is_from": "our own calculations"}, {"formula": "GeAs", "space_group": "C2/m", "share_of_atoms": 0.333, "formation_energy_eV_per_atom": -0.061, "structure_is_from": "the Materials Project"}], "energy_above_that_mixture_meV_per_atom": 87}, "notes_on_the_results": {"notes": ["Through its 1 As and 4 P, Sn shares edges with 2 Sn and 2 Ge, and corners with 9 Sn (Sn–P/As–Sn 98 to 161°) and 3 Ge. Through its 3 As and 2 P, Ge shares edges with 4 Sn, and corners with 6 Sn and 6 Ge (Ge–As–Ge 101 to 158°).", "The formation energy is relative to grey Sn, diamond Ge, black As (not its usual form) and black P (measured enthalpies usually start from red P or else from white P, which lies higher).", "No moments survive from a start with parallel spins."]}, "run_times": {"relaxation_and_ground_state": ["The learned potential PET-MAD, first guess at the structure, which DFT may not use (6 atoms): 10 s on 4 vCPUs (Intel Xeon).", "r²SCAN single point, 4 runs (6 atoms): from 9 s (243 k-points, light settings) to 20 s (648 k-points) on 4 vCPUs (AMD EPYC), summing to 54 s.", "r²SCAN relaxation (6 atoms, 288 k-points, 6 steps): 24 s on 4 vCPUs (AMD EPYC).", "r²SCAN relaxation (6 atoms, 648 k-points, 6 steps): 18 s on 16 vCPUs (AMD EPYC).", "r²SCAN single point with band energies (6 atoms, 384 k-points, bands at 255 k-points): 9 s on 16 vCPUs (AMD EPYC).", "r²SCAN single point with density of states (6 atoms, 135 k-points, 1,080-point k-mesh for the density of states): 24 s on 4 vCPUs (AMD EPYC).", "r²SCAN+SOC single point with density of states (6 atoms, 135 k-points, 1,080-point k-mesh for the density of states): 16 s on 16 vCPUs (AMD EPYC).", "Together these used 19 vCPU-minutes."]}}